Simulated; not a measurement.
{"formula": "FeCo4Zn2", "space_group": "Cmmm", "property": "Bader charges", "method": {"name": "r²SCAN, with Bader's analysis of the density", "program": "our DFT code", "known_error": "In our tests on over 100 crystals, our DFT code's and VASP's mean charges of an element differed by 0.01 e in the median, and by about 0.3 e at most, in perchlorates, where our DFT code's match a calculation with all the electrons."}, "notes": ["A Bader charge is not an oxidation state: in a salt it's usually smaller, and in an alloy it also counts how the atoms share the space.", "Our own script averages the atoms' charges, and gives any maximum of the density on a bond between two like atoms of a non-metal or metalloid to those atoms.", "Electrons between the atoms, as in an electride, count as an atom's unless the density has a maximum there.", "The remaining notes are on the crystal's structure and ground state.", "r²SCAN puts the magnetic metals Cr, Fe and Co too low in energy beside many of their compounds, so one that has been made can seem unstable, most of all where that element is among its competing phases.", "r²SCAN can give a metal moments that are too large, or that the real one lacks, and can choose the wrong order."], "caution": "The crystal's structure or ground state is in some doubt; see the notes after the results.", "values": {"mean_charges_e": {"Fe": 0.25, "Co": -0.09, "Zn": 0.06}, "mean_basin_volumes_Å3": {"Fe": 10.7, "Co": 11.5, "Zn": 14.3}}, "structure": {"cell": {"a": 2.766, "b": 22.011, "c": 2.806}, "sites": [["Fe", "2a", 0, 0, 0], ["Co", "4i", 0, 0.1272, 0], ["Co", "4j", 0, 0.4341, 0.5], ["Zn", "4j", 0, 0.3004, 0.5]], "relaxed_in": "r²SCAN", "starting_structure": "a calculated one from the Alexandria database"}, "ground_state": {"method": "r²SCAN", "program": "our DFT code", "energy_above_hull_meV_per_atom": 95, "magnetic_order": "ferromagnetic"}, "notes_on_the_results": {"notes": ["The remaining notes are on the crystal's structure and ground state.", "The crystal's relaxation moved far from the starting structure."]}, "run_times": {"this_property": ["Our DFT code, r²SCAN single point with Bader charges (7 atoms, 1,120 k-points, spin-polarised): 91 s on 16 vCPUs (Intel Xeon)."]}}